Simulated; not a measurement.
{"formula": "Pd2MnSn", "space_group": "Fm-3m", "property": "relaxed structure and ground state", "method": {"name": "LDA", "program": "dft", "in_general": "The crystal is relaxed with density functional theory in a plane-wave PAW code, using LDA, the local density approximation, with spin. DFT starts from a learned potential's guess (PET-MAD or PET-OMat) where that lies near the starting structure, and from the starting structure too where the guess goes far. A few collinear magnetic orders are tried wherever a moment survives, and the relaxation keeps the starting symmetry unless such an order lowers it. All this is at 0 K, for perfectly ordered crystals, without zero-point energy, spin–orbit coupling, a Hubbard U or long-range dispersion forces.", "caveats": ["Its PAW files were made for PBE, and in tests two programs' LDA formation energies typically differed by 0.01 eV per atom, and by 0.02 in oxides."]}, "values": {"volume_Å3_per_atom": 15.27, "density_g_per_cm3": 10.51, "formation_energy_eV_per_atom": -0.265, "band_gap_eV": 0.0, "magnetic_order": "ferromagnetic", "net_spin_moment_μB_per_formula_unit": 4.0, "largest_atomic_spin_moment_μB": 3.71}, "structure": {"cell": {"a": 6.251}, "sites": [["Pd", "8c", 0.25, 0.25, 0.25], ["Mn", "4a", 0, 0, 0], ["Sn", "4b", 0.5, 0.5, 0.5]], "relaxed_in": "LDA", "starting_structure": "a measured one from the Crystallography Open Database", "before_relaxation": {"space_group": "Fm-3m", "cell": {"a": 6.383}, "sites": [["Pd", "8c", 0.25, 0.25, 0.25], ["Mn", "4a", 0, 0, 0], ["Sn", "4b", 0.5, 0.5, 0.5]]}}, "measured": ["Measured at an unlisted temperature: a = 6.383 Å (Physica Status Solidi, Sectio A: Applied Research 3, 959, 1970; COD 1538726). The relaxed volume is 6.1% smaller."], "notes_on_the_results": {"notes": ["Relaxed Pd₂MnSn: space group Fm-3m, 4 atoms in the primitive cell, 15.27 Å³ per atom, 10.51 g/cm³", "Neighbours: Pd has 4 Sn at 2.71 Å, 4 Mn at 2.71 Å and 6 Pd at 3.13 Å. Mn has 8 Pd at 2.71 Å and 6 Sn at 3.13 Å. Sn has 8 Pd at 2.71 Å and 6 Mn at 3.13 Å.", "Formation energy: −0.265 eV per atom, from fcc Pd (space group Fm-3m), α-Mn (space group I-43m) and white Sn (space group I4_1/amd; LDA puts this form 18 meV per atom lower than grey Sn).", "Magnetism: ferromagnetic, with a net moment of 4.00 μB per formula unit (μ₀M = 0.763 T). The moments within atomic spheres, whose radii are about 0.4 of each atom's shortest bond and so grow with it, are Pd 0.10, Mn 3.71 μB.", "This is the lowest state found from five collinear starts. On the structure relaxed from parallel spins, rougher runs with fewer k-points give the states these energies in meV per Mn, by the share of Mn–Mn pairs that are opposed: parallel, 0; 2/3 at 4.42 Å and 1/3 at 6.25 Å, +35; 1/4 at 4.42 Å and half at 6.25 Å, +47; half at 4.42 Å and all at 6.25 Å, +53. With each relaxed and with the full k-points, the best other state of short period lies 53 meV per Mn higher. An order that turns over less often, as with two layers up and two down, or unevenly, as with one spin in four, lies closer to parallel spins, at +35 meV per Mn in the rougher runs, but isn't counted as the best other state. The list leaves out further states, from +83 up.", "Band gap (LDA): none, so it is a metal. The density of states at the Fermi level, averaged over about 0.1 eV, is 0.48 per eV per atom. Its spin polarisation is 22%, in favour of the minority spin."]}, "run_times": {"this_calculation": ["LDA single point, 7 runs (spin-polarised): from 3 s (4 atoms, 5×5×5 k-mesh) to 26 s (16 atoms, 128 k-points, light settings) on 4 vCPUs (AMD EPYC), summing to 77 s.", "LDA relaxation, 2 runs (4 atoms, spin-polarised): 6 s (9×9×9 k-mesh, 5 steps) and 13 s (15×15×15 k-mesh, 4 steps) on 4 vCPUs (AMD EPYC).", "LDA relaxation (8 atoms, 338 k-points, spin-polarised, 4 steps): 7 s on 16 vCPUs (AMD EPYC).", "LDA single point with band energies (4 atoms, 15×15×15 k-mesh, bands at 132 k-points, spin-polarised): 9 s on 4 vCPUs (AMD EPYC).", "Together these used 8.9 vCPU-minutes."]}}